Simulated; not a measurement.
{"formula": "LiPd2Sn2", "space_group": "P-3m1", "property": "plasma frequency and Fermi velocity", "method": {"name": "r²SCAN", "program": "The DFT code and BoltzTraP2 26.3.1", "known_error": "In our tests on 28 metals, its plasma frequencies missed the measured ones by 13% in the median and were mostly too high, most of all in the magnets Fe and FeSn, at 1.7 and 2.6 times the measured."}, "notes": ["BoltzTraP2 interpolated the bands from 606 irreducible k-points. The sums over the Fermi surface are at 300 K, without spin–orbit coupling. The plasma frequency is Drude's, unscreened. All electrons are taken to have one mean free path λ, which isn't calculated. Correlations that make electrons heavier are left out."], "structure": {"cell": {"a": 4.495, "c": 5.378}, "sites": [["Li", "1a", 0, 0, 0], ["Pd", "2d", "1/3", "2/3", 0.1634], ["Sn", "2d", "1/3", "2/3", 0.6661]], "relaxed_in": "r²SCAN", "starting_structure": "a calculated one from the Open Quantum Materials Database"}, "values": {"plasma_frequency_eV": 5.59, "rms_fermi_velocity_1e5_m_per_s": 9.41, "resistivity_times_mean_free_path_1e-16_ohm_m2": 15.1, "lowest_plasma_frequency_eV": 5.3, "highest_plasma_frequency_eV": 6.12, "resistivity_times_mean_free_path_along_best_axis_1e-16_ohm_m2": 12.8, "resistivity_times_mean_free_path_along_worst_axis_1e-16_ohm_m2": 16.6}, "ground_state": {"method": "r²SCAN", "program": "dft", "energy_above_hull_meV_per_atom": 0, "magnetic_order": "none"}, "notes_on_the_results": {"notes": ["The plasma frequency is 5.30 eV in the ab plane and 6.12 along c, with a root mean square of 5.59. On their own k-mesh, these sums have 0.25 states per eV and atom at the Fermi level.", "The resistivity times λ is 16.6 × 10⁻¹⁶ Ω m² in the ab plane and 12.8 along c, with a harmonic mean of 15.1."]}, "run_times": {"this_property": ["r²SCAN single point with band energies, 4 runs (5 atoms, 486 k-points): from 5 s (bands at 101 k-points) to 8 s (bands at 320 k-points) on 4 vCPUs (AMD EPYC), summing to 27 s.", "r²SCAN single point with band energies (5 atoms, 486 k-points, bands at 606 k-points): 5 s on 16 vCPUs (AMD EPYC).", "BoltzTraP2, band interpolation and Boltzmann transport, 3 runs (5 atoms, 4 bands): from 8 s (231 irreducible k-points) to 13 s (101 irreducible k-points) on 4 vCPUs (AMD EPYC), summing to 30 s.", "Together these used 5.1 vCPU-minutes."]}}